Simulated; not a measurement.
{"what": "The passage of one K atom through monolayer 1H-WS₂ with two neighbouring S vacancies in the upper face.", "series": ["Metals through monolayer 1H-WS₂ with two neighbouring S vacancies in the upper face (the metal changes)", "K through openings in monolayer 1H-WS₂ (the opening changes)"], "method": "Plane-wave PAW DFT in our DFT code, with a smooth cutoff about 330 eV, Gaussian smearing of 0.01 eV, a dipole correction and a search for lower electronic states at each minimum and top. Structures, and every value that names no other method, are from r²SCAN+rVV10 on Γ alone, at its own lattice constant. The values of HSE06+rVV10, rev-vdW-DF2, RPBE are single points at those structures, and not their own minima or saddles. HSE06's rVV10 has our DFT code's own fitted damping. RPBE has no dispersion. Each value under energies includes the change that r²SCAN+rVV10 gave on a Γ-centred 3×3 k-mesh. The periodic cell is neutral, with one guest, and the sheet free-standing, with no substrate, metal film or field. Energies are static, with no zero-point or thermal terms, and with collinear spin and no spin–orbit coupling.", "search": "The learned potential PET-MAD-S 1.6 proposed the structures: it dropped the atom on up to ten spots of each face (or of one, where they're alike) and put it at 16 random places in the sheet, all within 2.3 Å of the defect's middle, and relaxed 14 ways through, of which 3 had their minima relaxed in DFT. The minima and tops given here were then relaxed in r²SCAN+rVV10, with every atom free and the cell fixed, the tops by a climbing elastic band. The atom was also dropped into the widest channel in r²SCAN+rVV10 itself. The path is the lowest over all those hops, which may be joined through copies by symmetry. Hops that looked far lower than the highest weren't climbed. No path was tried on which the atom stays behind in place of one of the sheet's, so a lower route may exist. Bands were split at their relaxed dips, which then count as stops.", "lab_check": "The barriers are unchecked, as we found no measured one for a metal's passage through a known opening. Against related measurements, mostly on supported sheets or bulk crystals, r²SCAN+rVV10 missed two of our marks. Taking a top under the free atom's energy plus 0.3 eV as passable, it gave 4 of 5 reported outcomes (3 of them inferred with DFT's help), but not the only one that was blocked, Au at bilayer silica. For K on graphene it gave a binding 46% (0.46 eV) stronger, and a height just over 7% lower, than those on graphite, against marks of 25% and 7%. It met our marks on 6 bond lengths in graphene's holes (1.2% off on average; 4 are EXAFS fits of N-doped carbon powders) and on adatoms' sites and magnetism (5 of 6 right, but not Co's site).", "known_errors": "The search can miss a lower path or minimum. A second one, with other random starts and twice the effort, moved 5 of 58 random cases' barriers by over 0.1 eV: one down by 0.4 eV (53%), and four up by 8 to 14%. Another learned potential led DFT to a barrier over 0.1 eV lower in 2 of 27 (by 4 to 5%), and to such a deeper minimum in 1 of 28 (by 7% of its binding). Cells about twice as large moved 10 barriers by 0.05 eV on average (1.5% of their mean, but 45% of the smallest), and their binding energies by up to 7%, though the cases that depend most on the k-mesh weren't among them. In 4 cases VASP, on the same structures, differed by up to 0.02 eV in the barrier (at most 8%) and up to 0.13 eV in the binding energy (29% of that one).", "definitions": "A minimum counts if the guest has pulled none of the sheet's atoms from its place and lies within 3.1 Å of the defect's axis, or else only where no other was found. A landing is the lowest such one that an atom dropped from that side relaxed into, which can lie within the sheet, or at which the proposed paths stopped at over 2.1 Å from the middle on that side, if the way from there has the same top. A barrier is the path's top over that landing, so it leaves out the energy to get away again afterwards. The binding energy is the free atom's and the empty sheet's, less that of the deepest minimum that counts, which needn't lie on the path. A height is over the sheet's middle plane, as that lies about the atom. The solid metal is bcc K. A stop at which one of the sheet's atoms has crossed to the other face is no landing.", "empty_sheet": {"cell": "W27S52", "unstrained_lattice_constant_A": 3.17, "faces_are_alike": false, "widest_straight_channel_radius_to_the_nuclei_A": 1.66, "cell_moment_muB": {"r²SCAN+rVV10": 0.0, "HSE06+rVV10": 0.0, "rev-vdW-DF2": 0.0, "RPBE": 0.0}, "highest_filled_and_lowest_empty_level_from_the_upper_vacuum_eV": {"r²SCAN+rVV10": [-5.89, -4.6], "HSE06+rVV10": [-6.15, -4.44]}, "about": "This is the lowest form that was found from starts near the plain cut. One whose atoms have hopped to other sites could be lower.", "largest_move_as_the_opening_relaxed_A": 0.27}, "free_atom_moment_muB": {"r²SCAN+rVV10": 1.0, "HSE06+rVV10": 1.0, "rev-vdW-DF2": 1.0, "RPBE": 1.0}, "outcome": "On the way from below the atom meets a trap, out of which it has to climb about 9.9 eV in r²SCAN+rVV10, more than the barrier from that side.", "energies": {"barrier_from_above_eV": {"r²SCAN+rVV10": 9.78, "HSE06+rVV10": 9.57, "rev-vdW-DF2": 9.69, "RPBE": 10.26}, "barrier_from_below_eV": {"r²SCAN+rVV10": 9.48, "HSE06+rVV10": 9.25, "rev-vdW-DF2": 9.39, "RPBE": 9.97}, "binding_energy_eV": {"r²SCAN+rVV10": 2.9, "HSE06+rVV10": 2.93, "rev-vdW-DF2": 2.55, "RPBE": 2.16}, "top_over_the_free_atom_eV": {"r²SCAN+rVV10": 7.07, "HSE06+rVV10": 6.88, "rev-vdW-DF2": 7.27, "RPBE": 8.22}, "top_over_the_deepest_minimum_eV": {"r²SCAN+rVV10": 9.97, "HSE06+rVV10": 9.8, "rev-vdW-DF2": 9.81, "RPBE": 10.38}, "deepest_minimum_over_the_solid_metal_eV": {"r²SCAN+rVV10": -1.98}, "top_over_the_solid_metal_eV": {"r²SCAN+rVV10": 7.99}, "deepest_minimum_over_an_adatom_on_the_perfect_sheet_eV": {"r²SCAN+rVV10": -1.42, "HSE06+rVV10": -1.52, "rev-vdW-DF2": -1.37, "RPBE": -1.41}, "top_over_an_adatom_on_the_perfect_sheet_eV": {"r²SCAN+rVV10": 8.55, "HSE06+rVV10": 8.28, "rev-vdW-DF2": 8.45, "RPBE": 8.97}}, "agreement": {"barrier_from_above": "The 4 functionals span 0.69 eV (7% of r²SCAN+rVV10's value), and agree on the sign.", "binding_energy": "The 4 functionals span 0.77 eV (27% of r²SCAN+rVV10's value), and agree on the sign.", "top_over_the_free_atom": "The 4 functionals span 1.34 eV (19% of r²SCAN+rVV10's value), and agree on the sign."}, "rates": {"about": "log₁₀ of the passages a second of an atom at the upper landing, by Arrhenius's law with an assumed, and not calculated, attempt frequency of 10¹³ per second. It leaves out getting away on the far side, and the atom's leaving by easier ways.", "at_100_C": {"r²SCAN+rVV10": -119.1, "HSE06+rVV10": -116.3, "rev-vdW-DF2": -117.9, "RPBE": -125.6, "spread_in_decades": 9.3}, "at_400_C": {"r²SCAN+rVV10": -60.2, "HSE06+rVV10": -58.6, "rev-vdW-DF2": -59.5, "RPBE": -63.8, "spread_in_decades": 5.2}}, "landing_from_above": {"height_A": 3.31, "nearest_neighbours_A": {"S": [3.35, 3.36], "W": [3.71, 3.71, 3.83]}, "guest_hirshfeld_moment_muB": 0.01, "guest_bader_charge_e": 0.88, "largest_move_of_a_sheet_atom_A": 0.09, "cell_moment_muB": {"r²SCAN+rVV10": 1.0, "HSE06+rVV10": 1.0, "rev-vdW-DF2": 1.0, "RPBE": 1.0}, "highest_filled_and_lowest_empty_level_from_the_upper_vacuum_eV": {"r²SCAN+rVV10": [-4.27, -3.88], "HSE06+rVV10": [-4.5, -3.72]}}, "landing_from_below": {"height_A": -4.03, "nearest_neighbours_A": {"S": [3.08, 3.1, 3.11]}, "guest_hirshfeld_moment_muB": 0.0, "guest_bader_charge_e": 0.9, "largest_move_of_a_sheet_atom_A": 0.08, "cell_moment_muB": {"r²SCAN+rVV10": 1.0, "HSE06+rVV10": 1.0, "rev-vdW-DF2": 1.0, "RPBE": 1.0}, "highest_filled_and_lowest_empty_level_from_the_upper_vacuum_eV": {"r²SCAN+rVV10": [-4.94, -4.57], "HSE06+rVV10": [-5.16, -4.41]}}, "deepest_minimum": {"height_A": -3.25, "nearest_neighbours_A": {"S": [3.4], "W": [3.72, 3.73, 3.74]}, "guest_hirshfeld_moment_muB": 0.01, "guest_bader_charge_e": 0.88, "largest_move_of_a_sheet_atom_A": 3.37, "cell_moment_muB": {"r²SCAN+rVV10": 1.0, "HSE06+rVV10": 1.0, "rev-vdW-DF2": 1.0, "RPBE": 1.0}, "highest_filled_and_lowest_empty_level_from_the_upper_vacuum_eV": {"r²SCAN+rVV10": [-5.29, -4.66], "HSE06+rVV10": [-5.59, -4.48]}}, "top_of_the_path": {"height_A": 0.56, "nearest_neighbours_A": {"W": [2.5, 2.83, 2.87, 3.37, 3.51], "S": [2.68, 2.85, 2.95]}, "guest_hirshfeld_moment_muB": 0.06, "guest_bader_charge_e": 0.64, "sheet_bonds_opened": ["S–W from 2.39 to 5.12 Å"], "sheet_bonds_made": ["S–W from 4.10 to 2.51 Å", "S–W from 4.02 to 2.53 Å"], "largest_move_of_a_sheet_atom_A": 4.06, "cell_moment_muB": {"r²SCAN+rVV10": 1.0, "HSE06+rVV10": 1.0, "rev-vdW-DF2": 1.0, "RPBE": 1.0}, "highest_filled_and_lowest_empty_level_from_the_upper_vacuum_eV": {"r²SCAN+rVV10": [-5.11, -4.78], "HSE06+rVV10": [-5.42, -4.64]}, "energy_of_bending_the_sheet_alone_eV": 7.07}, "path": {"about": "From above to below, in r²SCAN+rVV10, without the finer mesh. Energies count from the landing from above, and the images' include the smearing's entropy.", "steps": [{"minimum_eV": 0.0, "height_A": 3.31, "nearest_neighbours_A": {"S": [3.35, 3.36], "W": [3.71, 3.71, 3.83]}}, {"hop": "not climbed, as it looked far lower than the highest"}, {"minimum_eV": 0.18, "height_A": 4.03, "nearest_neighbours_A": {"S": [3.07, 3.1, 3.12]}}, {"hop": "not climbed, as it looked far lower than the highest"}, {"minimum_eV": -0.15, "height_A": 3.32, "nearest_neighbours_A": {"S": [3.49, 3.49, 3.52, 3.54, 3.54, 3.56], "W": [3.7, 3.72, 3.73]}}, {"hop": "climbed", "top_eV": 9.72, "images_height_A": [3.32, 3.13, 3.3, 2.22, 0.56, -0.76, -2.18, -2.74, -3.25], "images_eV": [-0.15, 4.01, 6.45, 7.33, 9.73, 8.53, 5.63, 2.99, -0.18], "images_cell_moment_muB": [1.0, 1.0, 1.0, 1.0, 1.0, 1.0, 1.0, 1.0, 1.0]}, {"minimum_eV": -0.18, "height_A": -3.25, "nearest_neighbours_A": {"S": [3.4], "W": [3.72, 3.73, 3.74]}}, {"hop": "not climbed, as it looked far lower than the highest"}, {"minimum_eV": 0.32, "height_A": -4.06, "nearest_neighbours_A": {"S": [3.09, 3.09, 3.1]}}, {"hop": "not climbed, as it looked far lower than the highest"}, {"minimum_eV": 0.31, "height_A": -4.03, "nearest_neighbours_A": {"S": [3.08, 3.1, 3.11]}}], "crosses_this_far_from_the_axis_A": 2.4, "higher_paths_tops_eV": [10.13, 10.44]}, "structures": {"about": "Cartesian positions in Å, from r²SCAN+rVV10, of the guest and of 24 of the sheet's atoms about its way.", "cell": [[14.265, 8.236, 0.0], [-14.265, 8.236, 0.0], [0.0, 0.0, 17.0]], "empty": ["W 3.93 -3.19 -0.03", "W 2.26 -0.50 -0.12", "S 3.82 -1.36 1.51", "S 3.96 -1.36 -1.60", "S -3.84 1.38 1.53", "S -3.96 1.39 -1.59", "W -0.72 -0.42 -0.20", "S 0.77 -1.39 -1.75", "W -2.30 2.25 -0.09", "S -0.82 1.36 -1.75", "W 0.70 2.21 -0.12", "S 2.15 1.24 1.50", "S 2.37 1.37 -1.62", "W 3.91 2.26 0.03", "W -0.78 -5.93 0.02", "W -2.32 -3.15 -0.02", "S -0.73 -4.01 1.53", "S -0.77 -4.12 -1.59", "W 0.80 -3.12 -0.10", "S 2.33 -4.03 1.52", "S 2.36 -4.13 -1.60", "W -3.89 -0.43 -0.02", "S -2.17 -1.25 1.49", "S -2.35 -1.36 -1.65"], "landing_from_above": ["K 0.89 -1.37 3.14", "W 3.93 -3.19 -0.03", "W 2.27 -0.43 -0.17", "S 3.81 -1.34 1.49", "S 3.97 -1.36 -1.61", "S -3.84 1.37 1.54", "S -3.95 1.39 -1.58", "W -0.74 -0.45 -0.20", "S 0.78 -1.38 -1.76", "W -2.29 2.23 -0.08", "S -0.80 1.35 -1.75", "W 0.73 2.22 -0.14", "S 2.18 1.27 1.51", "S 2.39 1.41 -1.66", "W 3.92 2.27 0.02", "W -0.78 -5.93 0.02", "W -2.33 -3.16 -0.02", "S -0.74 -4.02 1.54", "S -0.80 -4.14 -1.60", "W 0.76 -3.13 -0.12", "S 2.31 -4.02 1.51", "S 2.37 -4.13 -1.60", "W -3.89 -0.44 -0.01", "S -2.18 -1.27 1.51", "S -2.36 -1.37 -1.65"], "landing_from_below": ["K 2.45 -0.45 -4.14", "W 3.92 -3.19 -0.03", "W 2.26 -0.43 -0.16", "S 3.80 -1.34 1.48", "S 3.97 -1.37 -1.60", "S -3.84 1.37 1.54", "S -3.95 1.39 -1.58", "W -0.76 -0.44 -0.18", "S 0.76 -1.39 -1.74", "W -2.29 2.23 -0.08", "S -0.80 1.35 -1.74", "W 0.73 2.23 -0.15", "S 2.18 1.28 1.50", "S 2.39 1.41 -1.65", "W 3.93 2.27 0.01", "W -0.78 -5.93 0.02", "W -2.33 -3.16 -0.02", "S -0.74 -4.02 1.54", "S -0.79 -4.14 -1.59", "W 0.76 -3.14 -0.10", "S 2.31 -4.03 1.52", "S 2.36 -4.13 -1.60", "W -3.90 -0.44 -0.01", "S -2.19 -1.27 1.51", "S -2.36 -1.37 -1.64"], "deepest_minimum": ["K 0.81 -1.33 -3.25", "W 3.94 -3.18 0.01", "W 2.32 -0.47 0.05", "S 3.94 -1.34 1.58", "S 3.88 -1.37 -1.55", "S -3.87 1.37 1.48", "S -3.94 1.38 -1.64", "W -0.80 -0.45 -0.01", "S 0.72 -1.27 1.62", "W -2.29 2.21 -0.11", "S -0.74 1.26 -1.68", "W 0.75 2.22 -0.11", "S 2.30 1.39 1.53", "S 2.35 1.29 -1.60", "W 3.94 2.27 -0.04", "W -0.78 -5.92 -0.03", "W -2.36 -3.18 0.00", "S -0.78 -4.10 1.57", "S -0.75 -4.02 -1.55", "W 0.77 -3.08 0.05", "S 2.34 -4.09 1.57", "S 2.33 -4.01 -1.55", "W -3.93 -0.45 -0.07", "S -2.37 -1.29 1.55", "S -2.29 -1.40 -1.60"], "top_of_the_path": ["K 0.66 -2.29 0.63", "W 4.01 -3.19 0.06", "W 2.37 -0.06 0.21", "S 3.88 -1.32 1.64", "S 3.71 -1.31 -1.42", "S -3.83 1.37 1.46", "S -3.90 1.36 -1.68", "W -0.86 0.11 0.25", "S 0.53 -0.03 2.06", "W -2.32 2.31 -0.18", "S -0.70 1.44 -1.69", "W 0.78 2.41 -0.06", "S 2.48 1.76 1.61", "S 2.35 1.47 -1.57", "W 3.98 2.42 -0.08", "W -1.21 -6.17 -0.04", "W -2.51 -3.27 0.02", "S -1.04 -4.36 1.60", "S -0.94 -4.21 -1.55", "W 0.78 -4.72 0.02", "S 2.56 -4.32 1.62", "S 2.50 -4.20 -1.53", "W -3.87 -0.46 -0.07", "S -2.34 -1.34 1.58", "S -2.04 -1.34 -1.40"]}, "run_times": ["relaxation with r²SCAN+rVV10 in our DFT code (3 atoms): 5 s on 8 vCPUs (AMD EPYC).", "starting structures, relaxed by the learned potential PET-MAD-S 1.6 (79 atoms): 59 s on 4 vCPUs (AMD EPYC).", "r²SCAN+rVV10 relaxations in our DFT code, with searches for lower electronic states, 30 runs (79 to 80 atoms): 67 to 1,141 s each on 16 vCPUs (AMD EPYC, Intel Xeon).", "a search for resting places and paths, by the learned potential PET-MAD-S 1.6 (80 atoms): 1,751 s on 8 vCPUs (AMD EPYC).", "r²SCAN+rVV10 climbing elastic band in our DFT code, with a search for lower electronic states at its top, 3 runs (80 atoms): 960 to 2,688 s each on 16 vCPUs (AMD EPYC, Intel Xeon).", "single points in our DFT code, with searches for lower electronic states, by r²SCAN+rVV10, rev-vdW-DF2, RPBE, 6 runs (1 to 80 atoms): 65 to 3,055 s each on 16 vCPUs (AMD EPYC, AMD EPYC 9755, Intel Xeon).", "HSE06+rVV10 single point in our DFT code, started from r²SCAN+rVV10's, with searches for lower electronic states, 4 runs (80 atoms): 26 to 45 s each on one H100.", "single points in our DFT code, with searches for lower electronic states, by r²SCAN+rVV10 (79 atoms): 323 s on 16 vCPUs (Intel Xeon).", "HSE06+rVV10 single point in our DFT code, started from r²SCAN+rVV10's, with searches for lower electronic states, 2 runs (1 to 79 atoms): 12 to 23 s each on one H200.", "r²SCAN+rVV10 relaxation of the solid metal in our DFT code (1 atoms): 13 s on 8 vCPUs (AMD EPYC)."]}